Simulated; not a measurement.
{"formula": "GdRe4Si2", "space_group": "Pnnm", "property": "vacancy", "of": {"defect": "Re vacancy", "site": ["Re", "4g", 0.1541, 0.3946, 0], "charge": 0}, "method": {"name": "r²SCAN supercell, relaxed in a fixed cell", "program": "dft", "known_error": "In 25 pure metals the vacancy's energy was 0.3 eV from the measured one on average and up to 1.1 eV off; no alloy or metallic compound was checked, and of magnetic compounds only two oxides, whose O vacancies were 0.3 and 0.9 eV too high."}, "notes": ["It is in an antiferromagnetic supercell of 84 atoms that repeats every 10.9 Å.", "In the compound the chemical potential of Re is at most its element's, and wherever it is lower, the vacancy costs less by as much.", "An element's sites are numbered in the order in which the structure lists them.", "The values leave out spin–orbit coupling.", "The remaining notes are on the crystal's structure and ground state.", "r²SCAN can choose the wrong magnetic order in a metal."], "caution": "The crystal's structure or ground state is in some doubt; see the notes after the results.", "values": {"formation_energy_with_its_atom_put_in_its_element_eV": 2.85, "the_same_with_no_atom_moved_eV": 3.36, "element_as": "hcp Re (space group P6_3/mmc)", "change_of_net_moment_muB": 0.1}, "structure": {"cell": {"a": 7.13, "b": 7.614, "c": 4.144}, "sites": [["Gd", "2a", 0, 0, 0], ["Re", "4g", 0.1541, 0.3946, 0], ["Re", "4g", 0.4193, 0.1598, 0], ["Si", "4g", 0.2763, 0.6952, 0]], "relaxed_in": "r²SCAN", "starting_structure": "a calculated one from the Materials Project"}, "ground_state": {"method": "r²SCAN", "program": "dft", "energy_above_hull_meV_per_atom": 0, "magnetic_order": "antiferromagnetic", "kind_of_order_is_decided_in_this_method": false}, "notes_on_the_results": {"notes": ["Of the sites that DFT relaxed, the cheapest is Re1.", "Relaxing moves the nearest atoms: 3 Si by 0.05 Å inwards; 4 Re by between 0.13 Å inwards and 0.14 Å outwards.", "A learned potential (PET-OMat) gave DFT its first guesses, and found no other low minimum by pushing the atoms around this vacancy. Also relaxed: Re2, 0.54 eV higher (its largest move is Si's 0.23 Å). That comparison is only on the relaxation's coarser k-points.", "The remaining notes are on the crystal's structure and ground state.", "The crystal's relaxation began in space group P4_2/mnm with 14 atoms in the primitive cell, and didn't keep that symmetry.", "The magnetic order is undecided, since the lowest states are too close to rank with confidence.", "The pattern of the opposed spins is in doubt, since the order that was lowest in rougher runs seems to lack a change of structure by which the ground state gained."]}, "run_times": {"this_property": ["The learned potential PET-OMat, relaxations of a supercell with a vacancy (83 atoms, 2 defect positions): 60 s on 16 vCPUs (AMD EPYC).", "r²SCAN relaxation in a fixed cell, 3 runs (12 k-points, spin-polarised): from 3.1 min (83 atoms, 5 steps) to 4.0 min (83 atoms, 6 steps) on 16 vCPUs (AMD EPYC), summing to 11 min.", "r²SCAN single point, 4 runs (spin-polarised): from 16 s (28 atoms, 36 k-points) to 5.2 min (28 atoms, 360 k-points) on 16 vCPUs (AMD EPYC), summing to 9.6 min.", "r²SCAN single point (83 atoms, 120 k-points, spin-polarised): 26 min on 32 vCPUs (Intel Xeon).", "Together these used 20 vCPU-hours.", "Its runs, timed or not, include those on the perfect crystal, but not any shared ones behind its element's energy."]}}